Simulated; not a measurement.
{"formula": "BaBi2O6", "space_group": "Fddd", "property": "large polarons", "method": {"name": "r²SCAN, by Fröhlich's model and Feynman's solution of it, from the band masses, the Born charges and the vibrations at Γ", "program": "dft", "known_error": "In our tests on six simple semiconductors and halides, the electrons' coupling lay within 20% of the value that follows from measurements in five (listed by Devreese, arXiv:cond-mat/0004497) and was half of it in CuCl (whose measured phonon we took from memory), and holes, edges of d or f bands and compounds of Pb, Bi or Po weren't tested."}, "notes": ["Spin–orbit coupling is left out. Where an edge is made of the levels of Bi, other than s levels, it can change that carrier's mass severalfold, and the other values change with the mass.", "Masses are in electron masses, at the polar phonons' energy from each band edge, and α is the Fröhlich coupling. The model leaves out short-range forces, which can trap a carrier whatever its α.", "The remaining notes are on the crystal's structure and ground state.", "The gap in r²SCAN is typically 20 to 30% too narrow, by our tests."], "caution": "Some of these results are doubtful; see the notes after them.", "structure": {"origin_choice": 2, "cell": {"a": 7.96, "b": 8.138, "c": 19.291}, "sites": [["Ba", "8a", 0.125, 0.125, 0.125], ["Bi", "16g", 0.125, 0.125, 0.5403], ["O", "16e", 0.4572, 0.125, 0.125], ["O", "32h", 0.087, 0.3695, 0.027]], "relaxed_in": "r²SCAN", "starting_structure": "a guess, made by putting other elements into another crystal's structure, and relaxing or resizing it with learned potentials"}, "values": {"electron_frohlich_coupling": 2.02, "electron_polaron_binding_meV": 93, "electron_polaron_mass_m_e": 0.69, "hole_frohlich_coupling": 4.75, "hole_polaron_binding_meV": 230, "hole_polaron_mass_m_e": null, "mean_longitudinal_polar_phonon_meV": 45}, "ground_state": {"method": "r²SCAN", "program": "dft", "energy_above_hull_meV_per_atom": 24, "magnetic_order": "none"}, "notes_on_the_results": {"notes": ["ε∞ is 4.08 and ε₀ is 12.1, and 1/ε∞ − 1/ε₀, as a mean over directions, is 0.162. The longitudinal polar modes that screen most lie between 15 and 71 meV. One mean stands for them only roughly.", "Electrons, at Γ: the conductivity mass is 0.47, and α uses ⟨√m⟩² = 0.47. Summed over the polar modes, α is 2.02, and with a mean phonon of 45 meV the length √(ħ/2mω) is 13.5 Å. The polaron is bound by 93.5 meV, and its mass is 0.69.", "Holes, at Γ: the conductivity mass is 2.3, and α uses ⟨√m⟩² = 2.6. Summed over the polar modes, α is 4.75, and with a mean phonon of 45 meV the length √(ħ/2mω) is 5.7 Å. The polaron is bound by 230 meV, and its mass is 15. With the band's anisotropy, the coupling is taken to add to the polaron's mass as α = 5.88 would in a round band. By direction and band, the masses run from about 1.5 to 8.1 or more, so one mass stands for them only roughly. The polaron's mass counts as no value, since at so strong a coupling it rises steeply with any error in α, and the carrier may trap itself.", "The remaining notes are on the crystal's structure and ground state.", "The crystal lies 24 meV per atom above another structure of this formula, one built by analogy with a form of SrBi₂O₆, in space group P-31m."]}, "run_times": {"this_property": ["r²SCAN DFPT Γ-point phonons, permittivity and Born charges with their ground state (18 atoms, 75 k-points, further k-points of its own for the field's response): 2.0 min on 16 vCPUs (AMD EPYC).", "r²SCAN single point with band energies (18 atoms, 32 k-points, bands at 56 k-points): 10 s on 16 vCPUs (AMD EPYC).", "Together these used 34 vCPU-minutes."]}}